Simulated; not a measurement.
{"formula": "Hf2NbCu", "space_group": "P4/mmm", "property": "relaxed structure and formation energy", "method": {"name": "r²SCAN", "program": "dft", "known_error": "On alloys and other crystals with few anions or none in our tests, it missed measured formation enthalpies by 0.05 eV per atom and volumes by 1.5% on average. Its competing phases and elements may have used any of our builds. Put on one zero, their energies agreed within 0.13 meV per atom in nine of ten, but about one magnetic run in fifty ended in another state."}, "notes": ["A learned potential took the relaxation's first steps, and DFT finished it. No distortion of lower symmetry was looked for, except any that an order of spins or orbitals brings, so the crystal may be unstable against one.", "The values with spin–orbit coupling rest on a further run, with no atom moved. All the others leave it out.", "The hull is built from a list of measured and predicted phases of these elements, in the same method. Most of those were relaxed by a learned potential and then loosely by DFT, which in a few left the potential's cell as it was.", "In our tests the cohesive energies of 22 transition metals missed by 0.4 eV per atom on average, and a compound carries its elements' errors in proportion.", "The states at the Fermi level are averaged over about 0.1 eV.", "The formation energy is relative to hcp Hf, bcc Nb and fcc Cu.", "Our list of phases has no other structure of this formula, so none was compared."], "caution": "Some of these results are doubtful; see the notes after them.", "structure": {"cell": {"a": 3.327, "c": 6.627}, "sites": [["Hf", "2g", 0, 0, 0.2575], ["Nb", "1c", 0.5, 0.5, 0], ["Cu", "1d", 0.5, 0.5, 0.5]], "relaxed_in": "r²SCAN", "before_relaxation": {"source": "a calculated one from the Alexandria database", "space_group": "P4/mmm", "cell": {"a": 3.372, "c": 6.534}, "sites": [["Hf", "2g", 0, 0, 0.254], ["Nb", "1c", 0.5, 0.5, 0], ["Cu", "1d", 0.5, 0.5, 0.5]]}}, "values": {"formation_energy_eV_per_atom": -0.008, "energy_above_hull_meV_per_atom": 107, "cohesive_energy_eV_per_atom": 5.77, "band_gap_eV": 0.0, "states_at_fermi_level_per_eV_per_atom": 1.05, "unenhanced_sommerfeld_coefficient_mJ_per_K2_per_mol_of_atoms": 2.47, "density_g_per_cm3": 11.62, "volume_Å3_per_atom": 18.34, "magnetic_order": "none", "formation_energy_with_spin_orbit_eV_per_atom": -0.011, "band_gap_with_spin_orbit_eV": 0.0, "states_at_fermi_level_with_spin_orbit_per_eV_per_atom": 1.03, "dimensions_of_bonding": 3, "is_polar": false, "nearest_neighbours_Å": {"Hf–Cu": 2.85, "Hf–Nb": 2.91}, "neighbours": {"Hf": "4 Cu at 2.85 Å, 4 Nb at 2.91 Å and 6 Hf (1 at 3.21, 4 at 3.33 and 1 at 3.41 Å)", "Nb": "8 Hf at 2.91 Å, 2 Cu at 3.31 Å and 4 Nb at 3.33 Å", "Cu": "8 Hf at 2.85 Å, 2 Nb at 3.31 Å and 4 Cu at 3.33 Å"}, "lowest_mixture_of_other_formulas": [{"formula": "Hf2Cu", "space_group": "I4/mmm", "share_of_atoms": 0.75, "formation_energy_eV_per_atom": -0.153, "structure_is_from": "the Materials Project"}, {"formula": "Nb", "share_of_atoms": 0.25}], "energy_above_that_mixture_meV_per_atom": 107}, "notes_on_the_results": {"notes": ["In a separate calculation of its elastic constants at 0 K, a strain lowered the structure's energy, so it came out mechanically unstable. These values are for it undistorted.", "No lower state came from starting with parallel or opposed spins."]}, "run_times": {"relaxation_and_ground_state": ["The learned potential PET-MAD, first guess at the structure, which DFT may not use (4 atoms): 10 s on 4 vCPUs (AMD EPYC).", "r²SCAN single point, 17 runs: from 4 s (4 atoms, 486 k-points, light settings) to 15 s (8 atoms, 243 k-points, spin-polarised, light settings) on 4 vCPUs (AMD EPYC), summing to 2.6 min.", "r²SCAN relaxation (4 atoms, 512 k-points, 8 steps): 9 s on 4 vCPUs (AMD EPYC).", "r²SCAN relaxation (4 atoms, 2,744 k-points, 5 steps): 18 s on 16 vCPUs (AMD EPYC).", "r²SCAN single point with band energies (4 atoms, 576 k-points, bands at 269 k-points): 8 s on 4 vCPUs (AMD EPYC).", "r²SCAN single point with density of states (4 atoms, 1,728 k-points): 10 s on 4 vCPUs (AMD EPYC).", "r²SCAN+SOC single point with density of states (4 atoms, 1,728 k-points): 20 s on 16 vCPUs (AMD EPYC).", "Together these used 23 vCPU-minutes."]}}